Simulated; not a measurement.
{"formula": "Ca2N2Se", "space_group": "P-1", "property": "band gap", "method": {"name": "HSE06, without phonons or spin–orbit coupling", "program": "dft", "known_error": "We have no test on such magnets, and in our tests on 44 magnetic insulators of 3d metals HSE06 missed the measured gap by 0.7 eV on average."}, "notes": ["Whether the gap is direct is judged in the zone of the magnetic cell, which is twice as large as the crystal's primitive cell and folds its bands.", "The remaining notes are on the crystal's structure and ground state.", "r²SCAN can choose the wrong magnetic order, or give one to a crystal that really has none."], "values": {"band_gap_eV": 1.71, "gap_type": "indirect", "least_direct_gap_eV": 1.8, "sizes_of_the_largest_moments_within_atomic_spheres_μB": {"N": 0.33}}, "structure": {"cell": {"a": 4.012, "b": 6.845, "c": 7.146, "alpha": 78.82, "beta": 88.46, "gamma": 74.44}, "sites": [["Ca", "2i", 0.0577, 0.2789, 0.3682], ["Ca", "2i", 0.3272, 0.7374, 0.1178], ["N", "2i", 0.136, 0.4557, 0.9638], ["N", "2i", 0.4039, 0.5042, 0.4296], ["Se", "2i", 0.2886, 0.0021, 0.7418]], "relaxed_in": "r²SCAN", "starting_structure": "a calculated one from the Alexandria database"}, "ground_state": {"method": "r²SCAN", "program": "dft", "energy_above_hull_meV_per_atom": 45, "band_gap_eV": 0.76, "magnetic_order": "antiferromagnetic"}, "notes_on_the_results": {"notes": ["The remaining notes are on the crystal's structure and ground state.", "The crystal's relaxation began in space group C2/c with 10 atoms in the primitive cell, and didn't keep that symmetry."]}, "run_times": {"this_property": ["HSE06 single point with band energies (20 atoms, 3×3×3 k-mesh, bands at 8 k-points, spin-polarised): 73 s on 16 vCPUs (AMD EPYC)."]}}